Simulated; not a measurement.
{"formula": "CsBeF3", "space_group": "Pnma", "property": "phonon spectrum", "method": {"name": "harmonic phonons by finite displacements in r²SCAN", "program": "The DFT code for the forces and phonopy 4.13 for the interpolation, with our own scripts for the force constants and sums", "known_error": "In our tests of r²SCAN on insulators without moments, the highest optical frequency at Γ, without any longitudinal shift, was typically 1.3% from the measured one (91 crystals) and the entropy at 298 K 1.2% (62), with nine in ten within about 6 and 4%, but one soft polar mode was 30% too low."}, "notes": ["The force constants are from frozen waves at 12 distinct wavevectors, on a superlattice that is at least 12 Å across.", "The LO–TO splitting is from Born charges and ε∞ found by perturbation theory with r²SCAN.", "The optical frequencies at Γ are without the shift of the longitudinal modes.", "The sums over the modes are given whether or not the crystal survives to each temperature, and leave out anharmonicity and thermal expansion.", "An instability between the calculated wavevectors could be missed, as could a weak one to a uniform strain.", "The Debye temperature is that of a Debye spectrum with the same mean frequency, and can lie far from the usual one, which rests on the sound waves.", "The dispersion's lines are in the reciprocal axes of the conventional cell, and run from Γ up to the wave that doubles the primitive cell. A point with * is interpolated, which is least sure for the lowest branches, and can make a real mode imaginary. At ζ = 0 the longitudinal modes have their shift for that direction.", "Wavevectors q are in the reciprocal axes of the conventional cell.", "The remaining notes are on the crystal's structure and ground state.", "The gap of a halide in r²SCAN is typically 25 to 35% too narrow, by our tests."], "caution": "Some of these results are doubtful; see the notes after them.", "structure": {"cell": {"a": 4.823, "b": 6.047, "c": 12.523}, "sites": [["Cs", "4c", 0.2336, 0.25, 0.105], ["Be", "4c", 0.3192, 0.25, 0.8203], ["F", "4c", 0.1411, 0.25, 0.7135], ["F", "8d", 0.2366, 0.5392, 0.382]], "relaxed_in": "r²SCAN", "starting_structure": "a measured one from the Crystallography Open Database"}, "values": {"has_imaginary_modes": null, "highest_frequency_cm-1": 994, "optical_frequencies_at_gamma_cm-1": [9, 27, 28, 48, 49, 51, 53, 57, 58, 63, 66, 80, 90, 93, 93, 97, 102, 103, 105, 108, 108, 130, 141, 197, 197, 201, 204, 251, 263, 278, 279, 286, 289, 302, 302, 385, 385, 409, 410, 423, 424, 451, 456, 605, 605, 622, 622, 728, 729, 800, 850, 853, 871, 907, 913, 919, 925], "highest_longitudinal_frequency_at_gamma_cm-1": 994, "frequencies_at_zone_boundary_cm-1": {"q = (0, 0, 1/2)": [4, 4, 18, 18, 33, 33, 36, 36, 54, 54, 61, 61, 62, 62, 93, 93, 95, 95, 103, 103, 108, 108, 109, 109, 137, 137, 197, 197, 203, 203, 256, 256, 278, 278, 292, 292, 302, 302, 385, 385, 410, 410, 424, 424, 453, 453, 605, 605, 622, 622, 728, 728, 852, 852, 874, 874, 909, 909, 923, 923], "q = (0, 1/2, 1/2)": [17, 17, 40, 40, 42, 42, 52, 52, 60, 60, 66, 66, 76, 76, 86, 86, 89, 89, 101, 101, 117, 117, 124, 124, 128, 128, 198, 198, 200, 200, 251, 251, 279, 279, 287, 287, 303, 303, 388, 388, 409, 409, 424, 424, 452, 452, 605, 605, 622, 622, 727, 727, 801, 801, 849, 849, 931, 931, 977, 977], "q = (0, 1/2, 0)": [21, 21, 37, 37, 42, 42, 54, 54, 61, 61, 67, 67, 77, 77, 82, 82, 90, 90, 100, 100, 117, 117, 121, 121, 132, 132, 199, 199, 200, 200, 252, 252, 278, 278, 287, 287, 303, 303, 388, 388, 409, 409, 424, 424, 452, 452, 605, 605, 622, 622, 727, 727, 801, 801, 849, 849, 931, 931, 976, 976], "q = (1/2, 1/2, 1/2)": [29, 29, 29, 29, 52, 52, 52, 52, 65, 65, 65, 65, 83, 83, 83, 83, 104, 104, 104, 104, 114, 114, 114, 114, 182, 182, 182, 182, 234, 234, 234, 234, 282, 282, 282, 282, 361, 361, 361, 361, 367, 367, 367, 367, 542, 542, 542, 542, 707, 707, 707, 707, 841, 841, 841, 841, 924, 924, 924, 924], "q = (1/2, 1/2, 0)": [34, 34, 34, 34, 45, 45, 45, 45, 68, 68, 68, 68, 84, 84, 84, 84, 102, 102, 102, 102, 114, 114, 114, 114, 182, 182, 182, 182, 234, 234, 234, 234, 282, 282, 282, 282, 362, 362, 362, 362, 367, 367, 367, 367, 542, 542, 542, 542, 707, 707, 707, 707, 841, 841, 841, 841, 924, 924, 924, 924], "q = (1/2, 0, 0)": [38, 38, 45, 45, 47, 47, 50, 50, 71, 71, 80, 80, 81, 81, 83, 83, 97, 97, 100, 100, 103, 103, 113, 113, 185, 185, 201, 201, 222, 222, 224, 224, 283, 283, 289, 289, 357, 357, 357, 357, 366, 366, 370, 370, 543, 543, 544, 544, 706, 706, 721, 721, 841, 841, 853, 853, 916, 916, 917, 917], "q = (1/2, 0, 1/2)": [42, 42, 44, 44, 46, 46, 48, 48, 73, 73, 77, 77, 82, 82, 84, 84, 97, 97, 100, 100, 101, 101, 111, 111, 188, 188, 199, 199, 222, 222, 224, 224, 284, 284, 288, 288, 357, 357, 357, 357, 368, 368, 368, 368, 543, 543, 543, 543, 711, 711, 715, 715, 844, 844, 850, 850, 916, 916, 917, 917]}, "dispersion_cm-1": {"(ζ, 0, 0)": {"ζ = 0": [0, 0, 0, 9, 27, 28, 48, 49, 51, 53, 57, 58, 63, 66, 80, 89, 93, 93, 97, 102, 105, 108, 108, 116, 130, 159, 197, 197, 201, 204, 251, 266, 278, 279, 286, 289, 302, 302, 385, 385, 409, 410, 423, 440, 451, 458, 605, 605, 622, 709, 728, 729, 800, 850, 859, 871, 907, 913, 919, 925], "ζ = 1/4": [27, 28, 34, 37, 43, 50, 52, 55, 57, 59, 61, 64, 69, 71, 84, 85, 92, 95, 97, 100, 105, 108, 118, 133, 144, 153, 198, 205, 207, 210, 252, 253, 259, 270, 290, 295, 327, 327, 377, 378, 388, 389, 391, 398, 496, 497, 583, 584, 662, 712, 728, 732, 813, 851, 852, 860, 910, 914, 919, 923], "ζ = 1/2": [38, 38, 45, 45, 47, 47, 50, 50, 71, 71, 80, 80, 81, 81, 83, 83, 97, 97, 100, 100, 103, 103, 113, 113, 185, 185, 201, 201, 222, 222, 224, 224, 283, 283, 289, 289, 357, 357, 357, 357, 366, 366, 370, 370, 543, 543, 544, 544, 706, 706, 721, 721, 841, 841, 853, 853, 916, 916, 917, 917]}, "(0, ζ, 0)": {"ζ = 0": [0, 0, 0, 9, 27, 28, 48, 50, 51, 53, 57, 58, 63, 66, 80, 89, 93, 93, 97, 102, 103, 108, 108, 130, 141, 150, 197, 197, 201, 204, 251, 263, 278, 279, 286, 289, 302, 302, 385, 387, 409, 410, 423, 424, 451, 456, 605, 605, 622, 622, 728, 729, 800, 850, 853, 871, 907, 913, 925, 994], "ζ = 1/4*": [11, 31, 36, 38, 39, 40, 45, 45, 49, 53, 60, 61, 66, 72, 81, 86, 94, 95, 96, 99, 110, 112, 113, 128, 138, 142, 198, 198, 200, 202, 251, 257, 278, 279, 286, 288, 302, 303, 387, 387, 409, 409, 424, 424, 451, 454, 605, 605, 622, 622, 727, 728, 796, 836, 850, 851, 921, 923, 947, 991], "ζ = 1/2": [21, 21, 37, 37, 42, 42, 54, 54, 61, 61, 67, 67, 77, 77, 82, 82, 90, 90, 100, 100, 117, 117, 121, 121, 132, 132, 199, 199, 200, 200, 252, 252, 278, 278, 287, 287, 303, 303, 388, 388, 409, 409, 424, 424, 452, 452, 605, 605, 622, 622, 727, 727, 801, 801, 849, 849, 931, 931, 976, 976]}, "(0, 0, ζ)": {"ζ = 0": [0, 0, 0, 9, 27, 28, 48, 49, 51, 53, 57, 58, 63, 66, 89, 93, 93, 97, 102, 103, 105, 108, 108, 120, 130, 141, 197, 197, 201, 204, 251, 263, 278, 279, 286, 295, 302, 302, 385, 385, 409, 412, 423, 424, 451, 456, 605, 605, 622, 622, 728, 729, 850, 853, 871, 877, 907, 913, 919, 925], "ζ = 1/4*": [2, 7, 9, 17, 24, 31, 43, 45, 52, 56, 57, 58, 63, 65, 92, 93, 93, 97, 103, 104, 104, 108, 108, 116, 133, 140, 197, 197, 201, 204, 252, 261, 278, 279, 288, 294, 302, 302, 385, 385, 409, 412, 424, 424, 451, 455, 605, 605, 622, 622, 728, 729, 850, 853, 872, 877, 908, 911, 921, 924], "ζ = 1/2": [4, 4, 18, 18, 33, 33, 36, 36, 54, 54, 61, 61, 62, 62, 93, 93, 95, 95, 103, 103, 108, 108, 109, 109, 137, 137, 197, 197, 203, 203, 256, 256, 278, 278, 292, 292, 302, 302, 385, 385, 410, 410, 424, 424, 453, 453, 605, 605, 622, 622, 728, 728, 852, 852, 874, 874, 909, 909, 923, 923]}}, "density_of_states": {"bin_width_cm-1": 50, "percent_of_modes": [11, 19, 12, 4, 6, 9, 3, 8, 2, 2, 2, 2, 2, 2, 4, 0, 4, 2, 6, 1]}, "mean_frequency_cm-1": 325, "mean_frequency_by_element_cm-1": {"Cs": 60, "Be": 709, "F": 284}, "debye_temperature_of_the_mean_frequency_K": 623, "widest_gap_cm-1": 63, "branch_groups": [{"branches": 44, "range_cm-1": [0, 440], "kinetic_energy_percent": {"F": 68, "Cs": 27}}, {"branches": 4, "range_cm-1": [451, 605], "kinetic_energy_percent": {"F": 88, "Be": 12}}, {"branches": 4, "range_cm-1": [622, 732], "kinetic_energy_percent": {"Be": 72, "F": 28}}, {"branches": 4, "range_cm-1": [795, 877], "kinetic_energy_percent": {"Be": 81, "F": 19}}, {"branches": 4, "range_cm-1": [907, 994], "kinetic_energy_percent": {"Be": 81, "F": 19}}], "zero_point_energy_meV_per_atom": 60.4, "vibrational_free_energy_meV_per_atom": {"50 K": 59, "100 K": 55, "200 K": 37, "298 K": 10, "600 K": -106, "1000 K": -317}, "vibrational_entropy_J_per_K_mol_atoms": {"50 K": 5.5, "100 K": 12.1, "200 K": 22.0, "298 K": 29.2, "600 K": 44.2, "1000 K": 56.3}, "isochoric_heat_capacity_J_per_K_mol_atoms": {"50 K": 7.4, "100 K": 11.8, "200 K": 16.7, "298 K": 19.5, "600 K": 23.0, "1000 K": 24.2}, "isochoric_specific_heat_at_298_K_J_per_g_K": 0.489, "mean_on_site_force_constant_N_per_m": {"Cs": 36, "Be": 301, "F": 139}, "rms_displacement_along_one_axis_at_298_K_Å": null, "rms_displacement_along_one_axis_at_0_K_Å": null, "rms_displacement_by_axis_at_298_K_Å": null}, "ground_state": {"method": "r²SCAN", "program": "dft", "energy_above_hull_meV_per_atom": 0, "magnetic_order": "none"}, "notes_on_the_results": {"notes": ["The mode of 4 cm⁻¹ at q = (0, 0, 1/2) is within the calculation's noise of zero, and so might be imaginary.", "The zone's boundary is listed only where a wave doubles the cell. The softest mode there has 67% of its kinetic energy on Cs and 30% on F, and moves the atoms mostly along b.", "A mode at Γ or on the zone's boundary is too soft, beside the calculation's noise, to be sure of its frequency or that it's real, so the displacements are unsettled and may be far off, and the sums at 50 to 200 K are less sure than the rest."]}, "run_times": {"this_property": ["r²SCAN single point, 19 runs (20 atoms, 32 k-points): 17 to 24 s each on 4 vCPUs (AMD EPYC), summing to 6.3 min.", "r²SCAN single point, 95 runs: from 11 s (40 atoms, 16 k-points) to 30 s (80 atoms, 2×2×2 k-mesh) on 16 vCPUs (AMD EPYC), summing to 27 min.", "r²SCAN DFPT permittivity and Born charges with their ground state (20 atoms, 24 k-points, further k-points of its own for the field's response): 12 s on 16 vCPUs (AMD EPYC).", "phonopy, phonon spectrum and thermal properties from given force constants (20 atoms): 3 s on 4 vCPUs (AMD EPYC).", "phonopy, phonon density of states from given force constants (20 atoms): 2 s on 4 vCPUs (AMD EPYC).", "phonopy, phonon dispersion from given force constants (20 atoms): 2 s on 4 vCPUs (AMD EPYC).", "Together these used 7.8 vCPU-hours."]}}